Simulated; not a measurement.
{"formula": "Pb2ZrTiO6", "space_group": "R3m", "property": "point defect", "of": {"defect": "La on Pb's site", "site": ["Pb", "3a", 0, 0, 0.4975]}, "method": {"name": "r²SCAN supercell at one k-point, searched from several starting structures in PBEsol, corrected for its size, and set against HSE06's band edges, with the energies of the states that are stable or nearly so from a larger supercell of 130 atoms", "program": "VASP 6.6.1, with our DFT code for the band edges and the permittivity, and pydefect 0.10.1 for the correction", "known_error": "Twenty donors' levels were 0.15 eV from measured ones on average, but the seven deeper than 0.1 eV were 0.4 off and the worst 1.4; formation energies were 0.5 eV off for Schottky and Frenkel pairs, nearly all in halides, and a like calculation of neutral oxygen vacancies was 0.8 eV off; those tests had no larger supercell."}, "notes": ["The remaining notes are on the crystal's structure and ground state.", "In a wide-gap oxide of Ti, V, Nb, Ta, Mo or W, the gap in r²SCAN is typically 0 to 15% below the measured edge of absorption, by our tests."], "caution": "Some of these results are doubtful; see the notes after them.", "values": {"host_band_gap_eV": 3.88, "stable_charges": [1, 0], "further_charges_may_be_stable": true, "transition_levels": [{"charges": "+1/0", "above_valence_band_eV": null, "below_conduction_band_eV": null}], "formation_energy_with_fermi_level_at_valence_band_top_eV": {"+1": -2.06, "0": null}, "formation_energy_with_fermi_level_in_mid_gap_eV": -0.11, "growth_for_these_energies": {"favours_the_defect": "most", "chemical_potentials_from_elements_at_0_K_eV": {"La": -6.05, "Pb": 0.0}, "in_equilibrium_with": ["the phases into which the crystal would decompose, in its place", "elemental Pb", "solid PbO from the Materials Project", "solid PbTiO₃ from the Materials Project", "solid La₂Ti₂O₇ from the Materials Project"]}}, "structure": {"cell": {"a": 5.735, "c": 14.245}, "sites": [["Pb", "3a", 0, 0, 0], ["Pb", "3a", 0, 0, 0.4975], ["Zr", "3a", 0, 0, 0.7296], ["Ti", "3a", 0, 0, 0.2297], ["O", "9b", 0.1667, 0.8333, 0.2936], ["O", "9b", 0.1768, 0.8232, 0.7987]], "relaxed_in": "r²SCAN", "starting_structure": "a calculated one from the Materials Project"}, "ground_state": {"method": "r²SCAN", "program": "our DFT code", "energy_above_hull_meV_per_atom": 31, "magnetic_order": "none"}, "notes_on_the_results": {"notes": ["Charges from +1 to −1 were calculated, in a supercell of 60 atoms whose images lie 10.0 Å apart. There, at one mean-value k-point, away from Γ, VASP relaxed 20 defect structures with PBEsol, and then, with r²SCAN, the best at each charge that the defect held. A relaxation stops, often at its first step in the second functional, once it is predicted to gain under 4 meV more in the first or 8 meV in the second, and that gain is counted. One that runs out of steps may have up to 50 meV left. The size correction (after Kumagai and Oba) uses a static permittivity of 30 to 171 by axis. Each of two sites of Pb had its own search through the charges. The numbers here are for the site Pb2, on which the defect costs least in PBEsol at a charge of +1.", "Aligned by the mean electrostatic potential, HSE06's valence-band top lies 0.43 eV below r²SCAN's, and its conduction-band bottom 0.46 eV above r²SCAN's, whose gap is 2.99 eV with the supercell's settings. These values leave out spin–orbit coupling, which narrows the ground state's gap by 0.04 eV. Unless it is said below, a deep level stays put while those edges move, so its depth changes by that edge's shift.", "With r²SCAN, VASP also relaxed the states that are stable or nearly so in a larger supercell, of 130 atoms whose images lie 12.8 Å apart, and corrected them likewise. That changed their energies by −0.05 eV at +1. The results include those changes, while the structures and any other state's energy are the first cell's. Counting from the valence-band top, the first cell alone gave (+1/0) not settled.", "The level (+1/0) isn't settled: at a charge of 0, not every starting structure settled in the search for a distortion that traps its electron. It isn't known whether the defect can turn negative.", "At a charge of +1, it has 9 O at 2.51 to 2.82 Å, where Pb had 9 O at 2.48 to 2.91 Å.", "These energies put the crystal 31 meV per atom above its competing phases of other formulas, so it is taken as level with them, which narrows the chemical potentials' range or fixes them.", "Where La has a partly filled d or f shell, its levels are less sure, since r²SCAN misplaces such a shell. At a charge of −1 the extra electrons spread widely from each of the search's usual starting structures that settled in PBEsol, whose conduction band lies too low. So four distorted starting structures were relaxed again at a k-point where that band lies 0.11 eV higher. None gave a settled structure with those electrons localised in the gap. A DX centre isn't ruled out.", "The levels on the other site are only for information, and are from r²SCAN's energies in the first supercell, counted from HSE06's valence-band top. On Pb1 it costs 0.01 eV less in mid-gap, and has (+1/0) at 3.43 eV.", "These further numbers aren't settled. At a charge of 0 the search for a trapped electron found one that is bound by 0.51 eV, but without the electron that structure relaxes in PBEsol to 0.10 eV below the counted one at +1. The distortion that traps the electron costs 0.70 eV, so that its light would peak at 2.68 eV. With a calculated band mass of 2.4 free-electron masses, a hydrogen-like model would bind the electron at a charge of 0 by under 0.01 eV.", "These numbers aren't settled, and are only for information. With the Fermi level at the valence-band top, the formation energy came out at 1.82 eV or less at a charge of 0. A bound isn't a run's energy, but that of the next charge with a weakly bound carrier added.", "O₂ is taken as no richer than at 1000 K and 1 bar, and all else is at 0 K. With the Fermi level less than 2.06 eV above the valence-band top its energy is below zero, so it would form until it had pushed the Fermi level back.", "Only the nearest neighbours are listed, so longer bonds may be left out. An element's sites are numbered in the order in which the structure lists them. In such a compound of Pb and Ti, HSE06's gap may be too wide as well as too narrow, and the levels' depths err with it. The edges' error also passes into the formation energies of charged states, and of those with a shallow or localised carrier.", "The functionals r²SCAN, HSE06 and DD-RSH-CAM agree that this defect can turn positive (a donor level), and that it is stable at a charge of +1 and 0. A level counts here however deep it is, and needn't dope the crystal. Further charges may be stable in each. The one level that can be compared is (+1/0): HSE06 and DD-RSH-CAM put it 85% and 72% of the way up their gaps, and differ by 13% of the gap. Levels that aren't settled in r²SCAN are left out of this comparison, and the functionals may differ more on those. These results aren't independent: each hybrid starts from r²SCAN's structures and spins and tries no other charge, and r²SCAN takes HSE06's band edges.", "The remaining notes are on the crystal's structure and ground state.", "Another structure of this formula, one from the Materials Project in space group P4mm, lies 10 meV per atom below the crystal."]}, "run_times": {"this_property": ["Our DFT code, r²SCAN single point (10 atoms, 4×4×4 k-mesh): 6 s on 4 vCPUs (AMD EPYC).", "Our DFT code, HSE06 single point with band energies (10 atoms, 50 k-points, bands at 3 k-points): 34 s on 16 vCPUs (AMD EPYC).", "Our DFT code, r²SCAN single point with band energies (10 atoms, 5×5×5 k-mesh, bands at 4 k-points): 7 s on 4 vCPUs (AMD EPYC).", "Our DFT code, r²SCAN DFPT Γ-point phonons, permittivity and Born charges with their ground state (10 atoms, 4×4×4 k-mesh, further k-points of its own for the field's response): 17 s on 16 vCPUs (AMD EPYC).", "Our DFT code, r²SCAN DFPT Γ-point phonons with their ground state (10 atoms, 320 k-points): 36 s on 16 vCPUs (AMD EPYC).", "pydefect, finite-size charge corrections, 32 runs: 2 to 4 s each on 4 vCPUs, summing to 1.7 min.", "Its runs, timed or not, include those on the perfect crystal, and any on an element, but not those behind its hull of competing phases."]}}